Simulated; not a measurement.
{"formula": "YAgF4", "space_group": "Pnma", "property": "spin–orbit splittings at the band edges", "method": {"name": "r²SCAN with spin–orbit coupling", "program": "dft", "known_error": "In our tests on 11 semiconductors with no atom heavier than tellurium, r²SCAN's split-off energies were typically 5% under the measured ones (in Carrier and Wei, arXiv:cond-mat/0403409), while its gaps are usually too narrow, and its spin splittings have had only one test against measurement (Sakano et al., arXiv:1205.3005)."}, "notes": ["The bands, and so the gap, were made self-consistent with spin–orbit coupling, with no atom moved.", "The crystal has an inversion, which with time reversal keeps every level twofold, so no band's spins are split.", "Coordinates of k are in the reciprocal axes of the conventional cell.", "The remaining notes are on the crystal's structure and ground state.", "r²SCAN puts Cu's and Ag's filled d levels too high, so such a compound's gap is typically 1 to 2 eV too narrow, and can close."], "values": {"r²SCAN_gap_without_the_coupling_eV": 2.89, "r²SCAN_gap_with_the_coupling_eV": 2.81, "valence_top_at": "near k = (0, 0.06, 0)", "conduction_bottom_at": "Γ", "valence_spin_splitting_meV": 0, "valence_spin_splitting_coefficient_α_eV_Å": 0, "conduction_spin_splitting_meV": 0, "conduction_spin_splitting_coefficient_α_eV_Å": 0}, "structure": {"cell": {"a": 5.818, "b": 3.562, "c": 15.075}, "sites": [["Ag", "4c", 0.2208, 0.25, 0.2066], ["Y", "4c", 0.2521, 0.25, 0.9381], ["F", "4c", 0.0115, 0.25, 0.0611], ["F", "4c", 0.0864, 0.25, 0.8055], ["F", "4c", 0.095, 0.25, 0.3641], ["F", "4c", 0.1391, 0.25, 0.5335]], "relaxed_in": "r²SCAN", "starting_structure": "a guess, made by putting other elements into another crystal's structure, and relaxing or resizing it with learned potentials"}, "ground_state": {"method": "r²SCAN", "program": "dft", "energy_above_hull_meV_per_atom": 0, "magnetic_order": "none"}, "notes_on_the_results": {"notes": ["Without the coupling, neither edge is a threefold level that lies clear of the other bands, so no split-off energy is given.", "The remaining notes are on the crystal's structure and ground state.", "An estimate puts this formula's other structure higher. It rests on a stored DFT result in the DFT code's r²SCAN."]}, "run_times": {"this_property": ["r²SCAN+SOC single point with band energies (24 atoms, 30 k-points, with a search for the band edges over many further k-points): 33 s on 16 vCPUs (AMD EPYC)."]}}